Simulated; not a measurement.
{"formula": "C8H8HgN4S2", "space_group": "Fdd2", "property": "effective masses", "method": {"name": "r²SCAN+rVV10 without spin–orbit coupling or phonons, as the bare bands' conductivity masses, averaged over each edge's carriers at 300 K", "program": "The DFT code and BoltzTraP2 26.3.1", "known_error": "In our tests against HSE06 with spin–orbit coupling, r²SCAN's mean masses were 8% off for the electrons of 12 semiconductors and 13% off for the holes of nine, which were mostly too light."}, "notes": ["A carrier's mass is the harmonic mean over directions.", "The distance to the next band is the least at one k-point, among the states within 0.1 eV of the edge.", "Spin–orbit coupling on its heavy atoms can change the masses markedly.", "Spin–orbit coupling splits a degenerate valence top, and can make the holes' density-of-states mass lighter.", "Coordinates of k are in the reciprocal axes of the conventional cell.", "The remaining notes are on the crystal's structure and ground state.", "The gap in r²SCAN+rVV10 is typically 20 to 30% too narrow, by our tests."], "structure": {"cell": {"a": 12.653, "b": 21.055, "c": 8.245}, "sites": [["Hg", "8a", 0, 0, -0.0009], ["C", "16b", 0.0394, 0.0492, 0.5753], ["C", "16b", 0.041, 0.048, 0.4061], ["C", "16b", 0.049, 0.1738, 0.132], ["C", "16b", 0.0802, 0.1049, 0.6666], ["N", "8a", 0, 0, 0.3223], ["N", "8a", 0, 0, 0.6584], ["N", "16b", 0.0368, 0.128, 0.0544], ["H", "16b", 0.0198, 0.1229, 0.7491], ["H", "16b", 0.0752, 0.0868, 0.338], ["H", "16b", 0.1039, 0.1427, 0.5842], ["H", "16b", 0.1022, 0.341, 0.9913], ["S", "16b", 0.058, 0.2381, 0.2468]], "relaxed_in": "r²SCAN+rVV10", "starting_structure": "a measured one from the Crystallography Open Database"}, "values": {"electron_mass_mₑ": 2.3, "electron_masses_by_direction_mₑ": {"along a": 0.84, "along c": 15, "along b": 16}, "electron_density_of_states_mass_mₑ": 5.7, "effective_density_of_conduction_states_at_300_K_per_cm3": 3.4e+20, "conduction_bottom_at": "near k = (0.5, 0, 0)", "distance_to_the_next_conduction_band_eV": 0.0, "hole_mass_mₑ": 1.6, "hole_masses_by_direction_mₑ": {"along c": 0.65, "along a": 3.2, "along b": 34}, "hole_density_of_states_mass_mₑ": 3.9, "effective_density_of_valence_states_at_300_K_per_cm3": 1.9e+20, "valence_top_at": "zone-boundary point k = (1, 1, 0)", "distance_to_the_next_valence_band_eV": 0.0}, "ground_state": {"method": "r²SCAN+rVV10", "program": "dft", "energy_above_hull_meV_per_atom": 250, "magnetic_order": "none"}, "notes_on_the_results": {"notes": ["Two bands meet at the valence top, to within 5 meV."]}, "run_times": {"this_property": ["r²SCAN+rVV10 single point with band energies, 6 runs (46 atoms, 3×3×3 k-mesh): from 7 s (bands at 2 k-points) to 82 s (bands at 320 k-points) on 16 vCPUs (AMD EPYC), summing to 4.3 min.", "BoltzTraP2, band interpolation and Boltzmann transport (46 atoms, 6 bands, 406 irreducible k-points): 4 s on 4 vCPUs (AMD EPYC).", "Together these used 69 vCPU-minutes."]}}